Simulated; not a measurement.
{"formula": "Ni4Ge3Si", "space_group": "P2_1/m", "property": "surface energy and work function", "of": {"face": "(1 0 0)", "termination": "half a plane of Ni, with Ni at 0.08 Å beneath it as cut"}, "method": {"name": "r²SCAN on a slab", "program": "dft", "known_error": "In our r²SCAN tests, work functions were 0.2 eV too low on average and up to 0.7 (37 faces of 16 crystals), and five elements' mean surface energies within 21% of measurement; compounds' are untested."}, "notes": ["The slab has no spin, so any moment that Ni would take up at the face is left out.", "The surface stress is rough: in our test on one face of a metal, it went from 0.8 to 1.9 N/m with the mesh and the thickness.", "The cut leaves half of one plane on each side, and a face that ends in a whole plane can have very different values.", "The slab is bare and stoichiometric. A learned potential (PET-OMat) chose its cut and starting positions, from which r²SCAN relaxed it. A reconstruction may have been missed, and no other thickness was tried."], "values": {"surface_energy_J_per_m2": 1.92, "work_function_eV": 4.79, "tensile_surface_stress_averaged_over_directions_N_per_m": 2.3, "outer_atoms_move_out_from_slab_middle_A": {"Ni": -0.14}}, "structure": {"cell": {"a": 5.28, "b": 3.406, "c": 11.514, "beta": 90.03}, "sites": [["Ni", "2e", 0.001, 0.25, 0.0984], ["Ni", "2e", 0.482, 0.25, 0.1567], ["Ni", "2e", 0.502, 0.25, 0.6577], ["Ni", "2e", 0.9933, 0.25, 0.5986], ["Ge", "2e", 0.3103, 0.25, 0.4579], ["Ge", "2e", 0.3122, 0.25, 0.9554], ["Ge", "2e", 0.8114, 0.25, 0.2903], ["Si", "2e", 0.8144, 0.25, 0.7921]], "relaxed_in": "r²SCAN", "starting_structure": "an ordered model of a disordered alloy, made by putting other elements into a structure from the Materials Project or the Crystallography Open Database and relaxing it with the learned potential PET-OMat", "slab": {"atoms": 32, "thickness_A": 10.6, "surface_cell": {"a": 3.41, "b": 11.51, "gamma": 90.0}}}, "ground_state": {"method": "r²SCAN", "program": "dft", "energy_above_hull_meV_per_atom": 21, "magnetic_order": "none"}, "notes_on_the_results": {"notes": ["The cut breaks 30.6 Ni–Ge (2.32 to 2.51 Å), 10.2 Ge–Ge (2.80 to 2.81 Å) and 10.2 Ni–Ni (2.77 to 2.82 Å) bonds per nm², for the two new faces together.", "Another cut of this face gives 2.05 J/m², as the mean of its two sides."]}, "run_times": {"this_property": ["The learned potential PET-OMat, first guess at the structure, which DFT may not use (16 atoms): 7 s on 4 vCPUs (AMD EPYC).", "The learned potential PET-OMat, screening and relaxations of candidate slabs, 4 runs (at most 112 atoms): from 50 s (1 face) to 3.2 min (14 faces) on 16 vCPUs, summing to 6.6 min.", "r²SCAN relaxation in a fixed cell, 5 runs (cell with vacuum, 5 steps): from 15 s (16 atoms, 77 k-points) to 62 s (32 atoms, 44 k-points) on 16 vCPUs (AMD EPYC), summing to 2.9 min.", "r²SCAN single point, 8 runs: from 14 s (16 atoms, 176 k-points, cell with vacuum) to 68 s (48 atoms, 80 k-points, cell with vacuum) on 16 vCPUs (AMD EPYC), summing to 4.8 min.", "Together these used 3.8 vCPU-hours.", "These runs were for 5 cuts of its faces together."]}}